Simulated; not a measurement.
{"formula": "AgAsSe3F6", "space_group": "C2/m", "property": "lattice thermal conductivity", "of": {"temperature_K": 600}, "method": {"name": "the phonons' Boltzmann equation by relaxation times, with three-phonon and isotope scattering, and wave-like tunnelling between branches, on forces from r²SCAN+rVV10", "program": "The DFT code and phono3py 4.13, with our own scripts for the force constants", "known_error": "In our tests near 300 K, some in PBEsol, crystals that were too anharmonic for this method or had imaginary modes came out at 0.3 to 4 times the measured value."}, "notes": ["An element's sites are numbered in the order in which the structure lists them.", "Wavevectors q are in the reciprocal axes of the conventional cell.", "The remaining notes are on the crystal's structure and ground state.", "r²SCAN+rVV10 puts Cu's and Ag's filled d levels too high, so such a compound's gap is typically 1 to 2 eV too narrow, and can close."], "caution": "Some of these results are doubtful; see the notes after them.", "values": {"conductivity_W_per_m_K": null}, "structure": {"cell": {"a": 9.196, "b": 15.287, "c": 5.228, "beta": 92.59}, "sites": [["Ag", "2a", 0, 0, 0], ["Ag", "2d", 0, 0.5, 0.5], ["As", "4g", 0, 0.3244, 0], ["Se", "4i", 0.2249, 0, 0.6195], ["Se", "8j", 0.1099, 0.1184, 0.3949], ["F", "8j", 0.099, 0.3278, 0.2906], ["F", "8j", 0.1123, 0.2445, 0.8837], ["F", "8j", 0.1148, 0.4066, 0.887]], "relaxed_in": "r²SCAN+rVV10", "starting_structure": "a measured one from the Crystallography Open Database"}, "ground_state": {"method": "r²SCAN+rVV10", "program": "dft", "energy_above_hull_meV_per_atom": 0, "magnetic_order": "none"}, "notes_on_the_results": {"notes": ["The conductivity isn't settled, since the fitted force constants give imaginary phonons, among them one of 16i cm⁻¹ at q = (1/5, 1, 4/9) (in the Brillouin zone of C2/m), with 47% of its kinetic energy on Ag (46% on Ag1), 32% on Se (25% on Se2) and 16% on F, so the crystal may be unstable at 0 K in this method, though the error from the fit or the k-points can be as large in a soft mode.", "With the imaginary modes simply left out, phono3py gives 0.39 W/(m K) at 600 K, as a mean over directions, with principal values from 0.35 to 0.44. That is by relaxation times and tunnelling, and without four-phonon scattering. It may be far off, and counts as no value. In our test in DFT, five real crystals with modes of up to 110i cm⁻¹ came out at 0.3 to 1.9 times their measured conductivities.", "Its harmonic spectrum, by frozen waves, leaves it unsettled whether any mode is imaginary. The lowest came out at 3i cm⁻¹ at q = (1/2, 0, −1/2)."]}, "run_times": {"this_property": ["Drawing of randomly displaced supercells: 3 s on 4 vCPUs (AMD EPYC).", "r²SCAN+rVV10 single point, 74 runs: from 14 s (66 atoms, 2×2×2 k-mesh) to 52 s (110 atoms, 2×2×2 k-mesh) on 16 vCPUs (AMD EPYC), summing to 31 min.", "r²SCAN DFPT permittivity and Born charges with their ground state (22 atoms, 45 k-points, further k-points of its own for the field's response): 77 s on 16 vCPUs (AMD EPYC).", "phono3py, harmonic phonons, after a fit of force constants to given forces (22 atoms, 270 q-points): 2.7 min on 16 vCPUs (Intel Xeon).", "phono3py, phonon Boltzmann transport by relaxation times with three-phonon scattering, after a fit of force constants to given forces (22 atoms, 270 q-points): 6.0 min on 16 vCPUs (AMD EPYC).", "Together these used 11 vCPU-hours."]}}